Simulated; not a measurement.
{"formula": "Ca2Sn", "space_group": "P6_3/mmc", "property": "orbital make-up of the electronic states", "method": {"name": "r²SCAN, with Löwdin's projections of the states", "program": "our DFT code", "known_error": "In our tests on 61 crystals, our DFT code and VASP agreed within 0.05 eV on a centre and 1 point on a share nine times in ten, but another choice of orbitals often changes a share by 10 to 60% of itself, and typically moves a centre by 0.1 eV, or by 0.3 for an early metal's d and 0.7 for a metal's p."}, "notes": ["Our DFT code projects the states on free atoms' orbitals, made orthogonal by Löwdin's method, and our own script averages over energy, so counts and shares are approximate.", "A shell's centre is the mean energy of the middle 80% of its filled states, over all its element's atoms, and its marks are the means around their 10% and 90% points. Its count includes its share of the bonds, so a formally empty shell has one too.", "Energies are from the Fermi level, and states are counted down to −17 eV. A shell may have gaps between its marks, so its centre is a mean and needn't be a level. Weight in a distant band can pull a mark far out, and the centre too.", "Densities of states are of both spins, and are converged to about 5%, except beside narrow peaks and in dips. Those at the Fermi level are averaged over about 0.1 eV, so beside a steep edge they take in its tail.", "The rest of the states lies in shells that aren't named, such as most elements' outer s, or in no orbital, as between the atoms. Most metals' empty p shells aren't projected on, so their neighbours' counts and shares take in part of that weight.", "The empty d shell of Ca is projected on for the shares, and not for the counts.", "The d shell of Ca is wide enough to take in part of the neighbours' states, so its weight at the Fermi level can be too high.", "These states are calculated without spin–orbit coupling, which would split Sn 5p."], "caution": "The crystal's structure or ground state is in some doubt; see the notes after the results.", "structure": {"cell": {"a": 5.378, "c": 7.194}, "sites": [["Ca", "2a", 0, 0, 0], ["Ca", "2c", "1/3", "2/3", 0.25], ["Sn", "2d", "1/3", "2/3", 0.75]], "relaxed_in": "r²SCAN", "starting_structure": "a calculated one from the Alexandria database"}, "values": {"filled_shells": {"Sn 5s": {"electrons_per_atom": 1.7, "centre_eV": -7.26, "lower_mark_eV": -7.7, "upper_mark_eV": -5.8}, "Sn 5p": {"electrons_per_atom": 4.4, "centre_eV": -1.82, "lower_mark_eV": -3.1, "upper_mark_eV": -1.0}}, "states_at_the_fermi_level_per_eV_per_atom": 0.091, "mean_states_per_eV_per_atom_in_ranges_from_the_fermi_level": {"−1.5 to 0 eV": 0.48, "−0.3 to 0 eV": 0.059, "0 to 0.3 eV": 0.14, "0 to 1.5 eV": 0.72}, "shares_at_the_fermi_level_percent": {"Ca 3d": 65, "Sn 5p": 17, "the rest": 18}, "states_at_the_fermi_level_per_eV_per_atom_of_its_element": {"Ca 3d": 0.088, "Sn 5s": 0.001, "Sn 5p": 0.047}}, "ground_state": {"method": "r²SCAN", "program": "our DFT code", "energy_above_hull_meV_per_atom": 18, "magnetic_order": "none"}, "notes_on_the_results": {"notes": ["Within 1.5 eV of the Fermi level the density of states, per eV and atom and averaged over about 0.1 eV, is highest (1.58) at +1.15 eV. Within 1.5 eV of the Fermi level it is lowest (0.049) at −0.25 eV.", "The remaining notes are on the crystal's structure and ground state.", "The crystal lies 18 meV per atom above another structure of this formula, one from the Materials Project in space group Pnma."]}, "run_times": {"this_property": ["Our DFT code, r²SCAN single point with density of states, 2 runs (6 atoms, 320 k-points, 1,764-point k-mesh for the density of states): 15 to 16 s each on 4 vCPUs (AMD EPYC).", "Of these, the runs added for the analysis of the shells (methods run: r²SCAN) used 60 vCPU-seconds.", "Of these, the runs added for the analysis of the Fermi level (methods run: r²SCAN) used 64 vCPU-seconds.", "A calculation may also rest on runs that weren't added for it."]}}